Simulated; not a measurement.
{"formula": "C12H11NO2S2", "space_group": "P-1", "property": "refractive index and optical absorption", "method": {"name": "r²SCAN+rVV10 by independent particles, moved to HSE06's gap, without excitons, local fields, phonons or spin–orbit coupling", "program": "dft", "known_error": "In our tests on three crystals of molecules or rare-gas atoms the refractive index was 6 to 9% too high, partly because their relaxed cells are denser than the measured ones."}, "notes": ["Local fields, which are strong in a molecule or a molecular ion, would lower the index most along its bonds, and can halve the birefringence, though they hardly changed a carbonate's.", "The onsets rest on HSE06's gap, which is too narrow in such crystals, and leave out excitons, which lower a real edge and so take back much of that error, or reverse it. In our two tests, that gap lay 0.3 and 0.4 eV above the measured edge of absorption.", "Coordinates of k are in the reciprocal axes of the conventional cell.", "The remaining notes are on the crystal's structure and ground state.", "In a crystal of molecules, the gap in r²SCAN+rVV10 was typically 35 to 45% narrower than by G₀W₀ in our tests."], "structure": {"cell": {"a": 6.504, "b": 7.577, "c": 11.847, "alpha": 87.83, "beta": 91.27, "gamma": 71.13}, "sites": [["C", "2i", 0.0191, 0.4458, 0.3192], ["C", "2i", 0.1928, 0.4545, 0.257], ["C", "2i", 0.2074, 0.6372, 0.2529], ["C", "2i", 0.2125, 0.9489, 0.9132], ["C", "2i", 0.2995, 0.6653, 0.5776], ["C", "2i", 0.2995, 0.2114, 0.9118], ["C", "2i", 0.3033, 0.3907, 0.9213], ["C", "2i", 0.3794, 0.8286, 0.5491], ["C", "2i", 0.3774, 0.6918, 0.1961], ["C", "2i", 0.3855, 0.8747, 0.205], ["C", "2i", 0.4513, 0.083, 0.8493], ["C", "2i", 0.4676, 0.437, 0.8657], ["H", "2i", 0.0818, 0.9454, 0.8547], ["H", "2i", 0.1852, 0.4917, 0.9695], ["H", "2i", 0.2417, 0.8449, 0.9831], ["H", "2i", 0.2619, 0.9332, 0.4935], ["H", "2i", 0.2624, 0.6036, 0.501], ["H", "2i", 0.269, 0.9742, 0.2546], ["H", "2i", 0.3026, 0.3353, 0.218], ["H", "2i", 0.4078, 0.8946, 0.6257], ["H", "2i", 0.4175, 0.5575, 0.6312], ["H", "2i", 0.4745, 0.5769, 0.8718], ["H", "2i", 0.5326, 0.7793, 0.506], ["O", "2i", 0.1593, 0.1316, 0.9578], ["O", "2i", 0.4089, 0.9179, 0.8523], ["N", "2i", 0.0543, 0.764, 0.3072], ["S", "2i", 0.0517, 0.7522, 0.6548], ["S", "2i", 0.1098, 0.3356, 0.6342]], "relaxed_in": "r²SCAN+rVV10", "starting_structure": "a measured one from the Crystallography Open Database"}, "values": {"refractive_index_at_long_wavelengths": 1.9, "electronic_permittivity": 3.6, "refractive_index_at_589_nm": 1.98, "refractive_index_at_589_nm_by_polarisation": {"at 36° from c": 1.59, "at 36° from b": 1.99, "at 33° from a": 2.29}, "birefringence_at_long_wavelengths": 0.577, "birefringence_at_589_nm": 0.7, "abbe_number": 13, "onset_of_direct_absorption_at_1_per_μm_eV": 3.6, "onset_above_band_gap_eV": 0.06, "onset_of_direct_absorption_at_10_per_μm_eV": 3.65, "direct_absorption_at_589_nm_per_μm": 0, "efficiency_of_an_ideal_solar_cell_0.5_μm_thick_by_direct_absorption_percent": 0.9}, "ground_state": {"method": "r²SCAN+rVV10", "program": "dft", "energy_above_hull_meV_per_atom": 239, "magnetic_order": "none"}, "notes_on_the_results": {"notes": ["Every transition is moved up by 0.75 eV, which makes the least direct gap 3.60 eV, as in HSE06. The band gap in HSE06 is 3.54 eV, and without phonons nothing is absorbed between the two.", "The transition across r²SCAN+rVV10's least direct gap, at a point near k = (0.06, −0.37, 0.11), is weak: its Kane energy 2|p|²/m is 0.62 eV, as a mean over polarisations. The first transition at that point whose mean Kane energy is 1 eV or more lies 1.54 eV higher. But absorption is strong just above that gap, so the transition across the least direct gap doesn't describe the edge.", "Some polarisation reaches 1 per μm at 3.60 eV, and at 4.03 eV all of them do, a spread of 0.43 eV. The first polarisation lies at 30° from a and the last at 40° from c, 88° apart.", "Up to 11 eV, the mean ε₂, smoothed by 0.1 eV, has peaks of 4.8 at 3.9 eV and 3.3 at 5.1 eV.", "The remaining notes are on the crystal's structure and ground state.", "Its volume ends 6% smaller than in the measured structure from which it began. The calculation leaves out thermal and zero-point expansion."]}, "run_times": {"this_property": ["HSE06 single point with band energies (56 atoms, 18 k-points, bands at 9 k-points): 60 s on 32 vCPUs (AMD EPYC).", "r²SCAN+rVV10 single point with independent-particle optics (56 atoms, 32 k-points, 223 bands, k·p interpolation between the k-points): 34 s on 16 vCPUs (AMD EPYC).", "r²SCAN+rVV10 single point with independent-particle optics (56 atoms, 32 k-points, 1 k-point for the optics, 78 empty bands): 27 s on 16 vCPUs (AMD EPYC).", "Together these used 48 vCPU-minutes."]}}